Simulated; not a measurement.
{"formula": "Ba3Mg2In", "space_group": "Cmmm", "property": "plasma frequency and Fermi velocity", "method": {"name": "r²SCAN", "program": "The DFT code and BoltzTraP2 26.3.1", "known_error": "In our tests on 28 metals, its plasma frequencies missed the measured ones by 13% in the median and were mostly too high, most of all in the magnets Fe and FeSn, at 1.7 and 2.6 times the measured."}, "notes": ["BoltzTraP2 interpolated the bands from 375 irreducible k-points. The sums over the Fermi surface are at 300 K, without spin–orbit coupling. The plasma frequency is Drude's, unscreened. All electrons are taken to have one mean free path λ, which isn't calculated. Correlations that make electrons heavier are left out."], "structure": {"cell": {"a": 6.133, "b": 18.405, "c": 4.321}, "sites": [["Ba", "2a", 0, 0, 0], ["Ba", "4i", 0, 0.3395, 0], ["Mg", "4j", 0, 0.171, 0.5], ["In", "2c", 0.5, 0, 0.5]], "relaxed_in": "r²SCAN", "starting_structure": "a calculated one from the Alexandria database"}, "values": {"plasma_frequency_eV": 3.18, "rms_fermi_velocity_1e5_m_per_s": 4.59, "resistivity_times_mean_free_path_1e-16_ohm_m2": 23.6, "lowest_plasma_frequency_eV": 2.91, "highest_plasma_frequency_eV": 3.56, "resistivity_times_mean_free_path_along_best_axis_1e-16_ohm_m2": 19.6, "resistivity_times_mean_free_path_along_worst_axis_1e-16_ohm_m2": 28.7}, "ground_state": {"method": "r²SCAN", "program": "dft", "energy_above_hull_meV_per_atom": 61, "magnetic_order": "none"}, "notes_on_the_results": {"notes": ["The plasma frequency is 3.56 eV along c, 3.05 along a and 2.91 along b, with a root mean square of 3.18. On their own k-mesh, these sums have 0.75 states per eV and atom at the Fermi level.", "The resistivity times λ is 19.6 × 10⁻¹⁶ Ω m² along c, 24.3 along a and 28.7 along b, with a harmonic mean of 23.6."]}, "run_times": {"this_property": ["r²SCAN single point with band energies (6 atoms, 224 k-points, bands at 62 k-points): 16 s on 4 vCPUs (AMD EPYC).", "r²SCAN single point with band energies, 4 runs (6 atoms, 224 k-points): from 9 s to 15 s (both of those: bands at 320 k-points) on 16 vCPUs (AMD EPYC), summing to 45 s.", "BoltzTraP2, band interpolation and Boltzmann transport, 3 runs (6 atoms, 6 bands): from 3 s (62 irreducible k-points) to 4 s (375 irreducible k-points) on 4 vCPUs (AMD EPYC), summing to 10 s.", "Together these used 14 vCPU-minutes."]}}